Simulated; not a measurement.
{"formula": "C4H6N8S2", "space_group": "P2_1/c", "property": "orbital make-up of the electronic states", "method": {"name": "r²SCAN+rVV10, with Löwdin's projections of the states", "program": "our DFT code", "known_error": "In our tests on 61 crystals, our DFT code and VASP agreed within 0.05 eV on a centre and 1 point on a share nine times in ten, but another choice of orbitals often changes a share by 10 to 60% of itself, and typically moves a centre by 0.1 eV, or by 0.3 for an early metal's d and 0.7 for a metal's p."}, "notes": ["Our DFT code projects the states on free atoms' orbitals, made orthogonal by Löwdin's method, and our own script averages over energy, so counts and shares are approximate.", "A shell's centre is the mean energy of the middle 80% of its filled states, over all its element's atoms, and its marks are the means around their 10% and 90% points. Its count includes its share of the bonds, so a formally empty shell has one too.", "Energies are from the valence-band top, and states are counted down to −12 eV. A shell may have gaps between its marks, so its centre is a mean and needn't be a level. Weight in a distant band can pull a mark far out, and the centre too.", "The shares of the highest filled and the lowest empty state are means over any states that are degenerate with them. Those within 0.3 eV can differ, since a flatter band nearby can outweigh that state.", "The rest of the states lies in shells that aren't named, such as most elements' outer s, or in no orbital, as between the atoms.", "The remaining notes are on the crystal's structure and ground state.", "In a crystal of molecules, the gap in r²SCAN+rVV10 was typically 35 to 45% narrower than by G₀W₀ in our tests."], "caution": "Some of these results are doubtful; see the notes after them.", "structure": {"cell": {"a": 6.236, "b": 8.211, "c": 17.214, "beta": 99.94}, "sites": [["C", "4e", 0.07, 0.1833, 0.3277], ["C", "4e", 0.1444, 0.2085, 0.0291], ["C", "4e", 0.3225, 0.6194, 0.1656], ["C", "4e", 0.3964, 0.066, 0.1387], ["H", "4e", 0.2846, 0.6222, 0.1014], ["H", "4e", 0.3669, 0.0138, 0.1939], ["H", "4e", 0.3371, 0.4939, 0.1867], ["H", "4e", 0.4703, 0.5238, 0.6048], ["H", "4e", 0.4708, 0.6869, 0.1872], ["H", "4e", 0.4957, 0.671, 0.3499], ["N", "4e", 0.0027, 0.5654, 0.3876], ["N", "4e", 0.0097, 0.1541, 0.7306], ["N", "4e", 0.0691, 0.7152, 0.494], ["N", "4e", 0.146, 0.699, 0.1955], ["N", "4e", 0.1536, 0.6257, 0.4405], ["N", "4e", 0.1696, 0.225, 0.7815], ["N", "4e", 0.1806, 0.6995, 0.7569], ["N", "4e", 0.188, 0.117, 0.0947], ["S", "4e", 0.1821, 0.0514, 0.4037], ["S", "4e", 0.3509, 0.2102, 0.4842]], "relaxed_in": "r²SCAN+rVV10", "starting_structure": "a measured one from the Crystallography Open Database"}, "values": {"filled_shells": {"C 2p": {"electrons_per_atom": 2.7, "centre_eV": -5.21, "lower_mark_eV": -9.4, "upper_mark_eV": -1.8}, "H 1s": {"electrons_per_atom": 0.6, "centre_eV": -5.08, "lower_mark_eV": -8.3, "upper_mark_eV": -2.4}, "N 2p": {"electrons_per_atom": 3.1, "centre_eV": -4.13, "lower_mark_eV": -10.0, "upper_mark_eV": -1.1}, "S 3p": {"electrons_per_atom": 3.8, "centre_eV": -2.94, "lower_mark_eV": -6.9, "upper_mark_eV": -0.3}}, "shares_within_0.3_eV_of_the_valence_band_top_percent": {"S 3p": 59, "N 2p": 31, "C 2p": 6, "H 1s": 1, "the rest": 4}, "shares_within_0.3_eV_of_the_conduction_band_bottom_percent": {"S 3p": 55, "N 2p": 21, "C 2p": 9, "H 1s": 1, "the rest": 14}, "shares_of_the_highest_filled_state_percent": {"S 3p": 60, "N 2p": 31, "C 2p": 5, "H 1s": 1, "the rest": 4}, "shares_of_the_lowest_empty_state_percent": {"S 3p": 56, "N 2p": 19, "C 2p": 10, "H 1s": 1, "the rest": 14}}, "ground_state": {"method": "r²SCAN+rVV10", "program": "our DFT code", "energy_above_hull_meV_per_atom": 337, "magnetic_order": "none"}, "notes_on_the_results": {"notes": ["What a shell has below the lowest energy that is counted, as in the 2s bands of N, O and F, is left out, so its count can be short. That limit may run through a band here, so the marks and centres of N 2p may depend on it.", "The remaining notes are on the crystal's structure and ground state.", "Its volume ends 7% smaller and its cell's c ends 7% shorter than in the measured structure from which it began. The calculation leaves out thermal and zero-point expansion."]}, "run_times": {"this_property": ["Our DFT code, r²SCAN+rVV10 single point with density of states (80 atoms, 36 k-points, 252-point k-mesh for the density of states): 5.4 min on 16 vCPUs (Intel Xeon)."]}}